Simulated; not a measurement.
{"formula": "La2YSe3", "space_group": "P-3m1", "property": "optical response and colour of a metal", "method": {"name": "r²SCAN+rVV10", "program": "dft", "known_error": "In our tests on 21 metals, its reflectance near 633 nm missed the measured one by 4 percentage points in the median, but by 19 to 28 in copper, TiN and AuAl₂, and in an earlier test by 38 in VN."}, "notes": ["The spectrum is that of independent particles, without local fields or spin–orbit coupling. The free electrons' damping isn't calculated, but taken as 0.1 eV. The transitions between bands are smeared by 0.1 eV, and their lifetimes, which would smooth peaks and dips, are left out.", "A reflectance is a flat surface's at normal incidence, and the colour is that of its mirror reflection in daylight. They and ε are means over polarisations. The film is free-standing and has that mean ε, and the sunlight is AM1.5G. The sphere is far smaller than the wavelength, and a value for a range is a mean over photon energy. The dip is the lowest clear local minimum from 390 to 750 nm, and its place is only rough.", "r²SCAN+rVV10 misplaces the f levels of La, so the transitions from or to them are unreliable.", "The lowest plasmon is taken as the first energy at which ε₁ rises through zero with an ε₂ under 2, or under 5 if that zero is sharp. The strongest peak of energy loss can lie far higher. Over 8 eV ε₁ often grazes zero, so the plasmon can be many eV wide, and another zero could have counted. Its energy hasn't been tested against measurement."], "values": {"unscreened_plasma_energy_of_free_electrons_eV": 5.25, "least_unscreened_plasma_energy_over_polarisations_eV": 5.12, "polarisation_of_plasmon_and_onset": "none, as they are those of the mean ε", "lowest_plasmon_eV": 11.6, "interband_onset_eV": null, "reflectance_percent": {"450 nm": 16, "550 nm": 33, "633 nm": 51, "650 nm": 56}, "permittivity_at_633_nm": {"ε1": -2.5, "ε2": 2.7}, "dip_in_reflectance": {"wavelength_nm": 400, "reflectance_percent": 7}, "interband_ε2": {"0.5 eV": 15, "0.75 eV": 5.1, "1 eV": 2.7, "1.25 eV": 2.1, "1.5 eV": 2.1, "2 eV": 2.5, "3 eV": 1.4, "5 eV": 6.9}, "plasmonic_quality_−ε1/ε2_at_633_nm": 0.91, "colour_CIELAB": {"L*": 66, "a*": 3, "b*": 28, "C*": 29}, "sunlight_absorbed_by_an_opaque_piece_percent": 39, "daylight_through_a_10_nm_film_percent": 71, "width_of_hyperbolic_range_eV": 0.0, "absorption_of_a_small_sphere_in_water_um2_per_um3": {"400 to 700 nm": 42, "700 to 1350 nm": 13}, "mean_interband_ε2_from_800_to_2500_nm": 4.1}, "structure": {"cell": {"a": 4.202, "c": 10.414}, "sites": [["La", "2d", "1/3", "2/3", 0.3286], ["Y", "1a", 0, 0, 0], ["Se", "1b", 0, 0, 0.5], ["Se", "2d", "1/3", "2/3", 0.8493]], "relaxed_in": "r²SCAN+rVV10", "starting_structure": "a calculated one from the Open Quantum Materials Database"}, "ground_state": {"method": "r²SCAN+rVV10", "program": "dft", "energy_above_hull_meV_per_atom": 2, "magnetic_order": "none"}, "notes_on_the_results": {"notes": ["The free electrons' plasma energy is 5.25 eV (5.1 across c and 5.5 along c). The mean ε₁ first rises through zero at 2.65 eV, but with an ε₂ of 2.4 that is too damped to count as a plasmon. With such a loss a zero counts only if its width is under a fifth of its energy, and this one's width is 1.34 eV. The lowest zero that is sharp, or has little loss, is the plasmon at 11.60 eV.", "Up to 8 eV, the mean ε₂ of the transitions between bands has local peaks of 3.2 at 2.2 eV and 8.9 at 5.8 eV. It is already over 1 at 0.3 eV, the lowest energy that is looked at, so no onset is given. A clear window, in which it stays under 1 just above the plasmon, is looked for only where the plasmon lies under 5 eV.", "At 633 nm, depending on the polarisation, it reflects 48% across c and 56% along c, a contrast of 8 points.", "Between 0.5 and 5 eV, a small sphere of it in water absorbs with its most prominent peak at 1.90 eV, where its cross-section for each volume is 73 μm² per μm³ and ε is −3.5 + 2.5i for the polarisation that absorbs most. The sphere's plasmon needs ε₁ near −3.5 and a small ε₂.", "From 2.54 eV to 2.68 eV, ε₁ is negative for one polarisation and positive for another. But to count as hyperbolic it has to be larger in size than ε₂ in both, and no such range is 0.05 eV wide. Within that stretch it comes nearest at 2.62 eV, where ε is −0.25 + 2.6i across c and 0.20 + 2.3i along c."]}, "run_times": {"this_property": ["r²SCAN+rVV10 single point with independent-particle optics (6 atoms, 500 k-points, 74 empty bands, k·p interpolation between the k-points): 27 min on 4 vCPUs (AMD EPYC)."]}}